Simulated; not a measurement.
{"formula": "Li2NpO3", "space_group": "Cmmm", "property": "effective masses", "method": {"name": "r²SCAN without spin–orbit coupling or phonons, as the bare bands' conductivity masses, averaged over each edge's carriers at 300 K", "program": "The DFT code and BoltzTraP2 26.3.1"}, "notes": ["A carrier's mass is the harmonic mean over directions.", "The distance to the next band is the least at one k-point, among the states within 0.1 eV of the edge.", "The masses are averaged over magnetic domains.", "The moments are held in their order, which a real crystal may have lost at 300 K. Another order, even of nearly the same energy, can halve or double a heavy mass.", "Values are capped at 50 mₑ. A heavier mass is only rough, and the interpolation's noise can make it far too light.", "In reality an actinide's 5f bands are much changed by spin–orbit coupling and by correlation, which are left out, so the figures for any edge that is made of them are only a rough guide.", "The remaining notes are on the crystal's structure and ground state.", "A partly filled 5f shell has several states in r²SCAN, and a calculation can end in one that is up to 0.1 eV per atom above the lowest, with another gap and another ranking of the magnetic orders.", "The ground state's moments on neptunium are the spins alone, without the orbital moments that spin–orbit coupling brings. The real moments on neptunium, and their order, may be quite different, or they may vanish.", "r²SCAN puts the filled 5f levels of neptunium too high and the empty ones too low, so the real gap may be much wider than r²SCAN's, as it was by 1.5 to 2 eV in our tests of three dioxides.", "With spin–orbit coupling a gap in r²SCAN is usually too narrow, so it needn't be nearer the real one than the gap without.", "r²SCAN can choose the wrong magnetic order, or give one to a crystal that really has none."], "caution": "Some of these results are doubtful; see the notes after them.", "values": {"electron_mass_mₑ": 7.0, "electron_masses_by_direction_mₑ": {"along c": 2.8, "along b": 20, "along a": 45}, "electron_density_of_states_mass_mₑ": 14, "effective_density_of_conduction_states_at_300_K_per_cm3": 1.4e+21, "distance_to_the_next_conduction_band_of_its_spin_eV": 0.14, "hole_mass_mₑ": 11, "hole_masses_by_direction_mₑ": {"along c": 5.4, "along a": 11, "along b": "over 50"}, "hole_density_of_states_mass_mₑ": 13, "effective_density_of_valence_states_at_300_K_per_cm3": 1.1e+21, "distance_to_the_next_valence_band_of_its_spin_eV": 0.0}, "structure": {"cell": {"a": 4.478, "b": 9.545, "c": 3.514}, "sites": [["Li", "4i", 0, 0.1568, 0], ["Np", "2c", 0.5, 0, 0.5], ["O", "2d", 0, 0, 0.5], ["O", "4i", 0, 0.355, 0]], "relaxed_in": "r²SCAN", "starting_structure": "a calculated one, made by putting other elements into a structure from the Materials Project or the Crystallography Open Database and relaxing it with the learned potential PET-OMat"}, "ground_state": {"method": "r²SCAN", "program": "dft", "energy_above_hull_meV_per_atom": 47, "magnetic_order": "antiferromagnetic"}, "notes_on_the_results": {"notes": ["Holes: 5.37 mₑ along c, 11.4 along a and 120 along b, with a harmonic mean of 10.6. Their density-of-states mass, with all bands and valleys, is 12.6 mₑ. At the edge's own wavevector, the next band of its spin lies 0.12 eV lower. Among the states within 0.1 eV of the edge, that vertical distance falls to zero.", "The gap of these bands, 1.20 eV, is well under HSE06's, 3.09, so their edges may be other states than the real ones, or have other shapes.", "The magnetic cell is twice as large as the crystal's primitive cell. That folds the bands, so the next band can be the same one, brought from another wavevector.", "The remaining notes are on the crystal's structure and ground state.", "In its magnetic order, a distortion strains the crystal by up to 0.7% and shifts atoms by up to 0.05 Å, which is averaged out in the structure that is given."], "on_the_method": {"known_error": "We have no test on magnets or on bands as narrow as its electrons' and holes', whose masses depend strongly on the functional, and whose real carriers often hop as small polarons."}}, "run_times": {"this_property": ["r²SCAN single point with band energies, 6 runs (12 atoms, 252 k-points, spin-polarised): from 15 s (bands at 2 k-points) to 54 s (bands at 320 k-points) on 16 vCPUs (Intel Xeon), summing to 3.6 min.", "BoltzTraP2, band interpolation and Boltzmann transport (12 atoms, 14 bands, 376 irreducible k-points): 10 s on 4 vCPUs (Intel Xeon).", "Together these used 59 vCPU-minutes."]}}